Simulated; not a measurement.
{"formula": "Fe4PdPt5", "space_group": "P4/mmm", "property": "orbital make-up of the electronic states", "method": {"name": "r²SCAN, with Löwdin's projections of the states", "program": "our DFT code", "known_error": "In our tests on 61 crystals, our DFT code and VASP agreed within 0.05 eV on a centre and 1 point on a share nine times in ten, but another choice of orbitals often changes a share by 10 to 60% of itself, and typically moves a centre by 0.1 eV, or by 0.3 for an early metal's d and 0.7 for a metal's p."}, "notes": ["Our DFT code projects the states on free atoms' orbitals, made orthogonal by Löwdin's method, and our own script averages over energy, so counts and shares are approximate.", "A shell's centre is the mean energy of the middle 80% of its filled states, over all its element's atoms, and its marks are the means around their 10% and 90% points. Its count includes its share of the bonds, so a formally empty shell has one too.", "Energies are from the Fermi level, and states are counted down to −12 eV. A shell may have gaps between its marks, so its centre is a mean and needn't be a level. Weight in a distant band can pull a mark far out, and the centre too.", "Densities of states are of both spins, and are converged to about 5%, except beside narrow peaks and in dips. Those at the Fermi level are averaged over about 0.1 eV, so beside a steep edge they take in its tail.", "The rest of the states lies in shells that aren't named, such as most elements' outer s, or in no orbital, as between the atoms. Most metals' empty p shells aren't projected on, so their neighbours' counts and shares take in part of that weight.", "These states are calculated without spin–orbit coupling, which would split Pt 5d.", "The remaining notes are on the crystal's structure and ground state.", "r²SCAN puts the magnetic metals Cr, Fe and Co too low in energy beside many of their compounds, so one that has been made can seem unstable, most of all where that element is among its competing phases.", "r²SCAN can give a metal moments that are too large, or that the real one lacks, and can choose the wrong order."], "caution": "The crystal's structure or ground state is in some doubt; see the notes after the results.", "values": {"filled_shells": {"Fe 3d": {"electrons_per_atom": 6.5, "centre_eV": -3.37, "lower_mark_eV": -5.6, "upper_mark_eV": -0.7}, "Pd 4d": {"electrons_per_atom": 9.3, "centre_eV": -2.55, "lower_mark_eV": -5.0, "upper_mark_eV": -0.6}, "Pt 5d": {"electrons_per_atom": 9.0, "centre_eV": -3.65, "lower_mark_eV": -6.0, "upper_mark_eV": -1.2}}, "states_at_the_fermi_level_per_eV_per_atom": 0.63, "mean_states_per_eV_per_atom_in_ranges_from_the_fermi_level": {"−1.5 to 0 eV": 1.04, "−0.3 to 0 eV": 0.75, "0 to 0.3 eV": 0.58, "0 to 1.5 eV": 0.75}, "shares_at_the_fermi_level_percent": {"Fe 3d": 50, "Pt 5d": 24, "Pd 4d": 10, "the rest": 16}, "states_at_the_fermi_level_per_eV_per_atom_of_its_element": {"Fe 3d": 0.79, "Pd 4d": 0.62, "Pt 5d": 0.31}}, "structure": {"cell": {"a": 2.736, "c": 18.906}, "sites": [["Fe", "2g", 0, 0, 0.2045], ["Fe", "2g", 0, 0, 0.4017], ["Pd", "1a", 0, 0, 0], ["Pt", "1d", 0.5, 0.5, 0.5], ["Pt", "2h", 0.5, 0.5, 0.1092], ["Pt", "2h", 0.5, 0.5, 0.3035]], "relaxed_in": "r²SCAN", "starting_structure": "a calculated one from the Alexandria database"}, "ground_state": {"method": "r²SCAN", "program": "our DFT code", "energy_above_hull_meV_per_atom": 3, "magnetic_order": "antiferromagnetic", "kind_of_order_is_decided_in_this_method": false}, "notes_on_the_results": {"notes": ["Within 1.5 eV of the Fermi level the density of states, per eV and atom and averaged over about 0.1 eV, is highest (1.29) at −1.30 eV. Within 1.5 eV of the Fermi level it is lowest (0.49) at +0.55 eV.", "The remaining notes are on the crystal's structure and ground state.", "The magnetic order is undecided, since the lowest states are too close to rank with confidence."]}, "run_times": {"this_property": ["Our DFT code, r²SCAN single point with density of states (20 atoms, 507 k-points, 1,728-point k-mesh for the density of states, spin-polarised): 86 s on 16 vCPUs (AMD EPYC)."]}}